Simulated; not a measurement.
{"formula": "SrRhPdSnSb", "space_group": "P4/nmm", "property": "relaxed structure and formation energy", "method": {"name": "r²SCAN", "program": "dft", "known_error": "On compounds other than oxides and halides in our tests, it missed measured formation enthalpies by 0.06 eV per atom and volumes by 1.6% on average. Its competing phases and elements may have used any of our builds. Put on one zero, their energies agreed within 0.13 meV per atom in nine of ten, but about one magnetic run in fifty ended in another state."}, "notes": ["A learned potential took the relaxation's first steps, and DFT finished it. No distortion of lower symmetry was looked for, except any that an order of spins or orbitals brings, so the crystal may be unstable against one.", "The values with spin–orbit coupling rest on a further run, with no atom moved. All the others leave it out.", "The hull is built from a list of measured and predicted phases of these elements, in the same method. Most of those were relaxed by a learned potential and then loosely by DFT, which in a few left the potential's cell as it was.", "In our tests the cohesive energies of 22 transition metals missed by 0.4 eV per atom on average, and a compound carries its elements' errors in proportion.", "The states at the Fermi level are averaged over about 0.1 eV.", "Our list of phases has no other structure of this formula, so none was compared.", "r²SCAN puts grey tin, the reference for Sn, about 0.1 eV per atom too far below white tin, the metal (against the real difference in Mehl et al., arXiv:2010.07168). So a metal's formation energy can be about 0.1 eV too high for each Sn atom, as our fit to measured intermetallics also finds, with a wide scatter. That changes its energy above the hull only where elemental Sn is a competing phase."], "structure": {"origin_choice": 2, "cell": {"a": 4.622, "c": 10.609}, "sites": [["Sr", "2c", 0.25, 0.25, 0.2425], ["Rh", "2c", 0.25, 0.25, 0.6242], ["Pd", "2a", 0.75, 0.25, 0], ["Sn", "2b", 0.75, 0.25, 0.5], ["Sb", "2c", 0.25, 0.25, 0.8672]], "relaxed_in": "r²SCAN", "before_relaxation": {"source": "a calculated one from the Open Quantum Materials Database", "space_group": "P4/nmm", "origin_choice": 2, "cell": {"a": 4.661, "c": 10.639}, "sites": [["Sr", "2c", 0.25, 0.25, 0.2425], ["Rh", "2c", 0.25, 0.25, 0.6253], ["Pd", "2a", 0.75, 0.25, 0], ["Sn", "2b", 0.75, 0.25, 0.5], ["Sb", "2c", 0.25, 0.25, 0.8683]]}}, "values": {"formation_energy_eV_per_atom": -0.783, "energy_above_hull_meV_per_atom": 19, "cohesive_energy_eV_per_atom": 4.21, "band_gap_eV": 0.0, "states_at_fermi_level_per_eV_per_atom": 0.65, "unenhanced_sommerfeld_coefficient_mJ_per_K2_per_mol_of_atoms": 1.53, "density_g_per_cm3": 7.87, "volume_Å3_per_atom": 22.67, "magnetic_order": "none", "formation_energy_with_spin_orbit_eV_per_atom": -0.779, "band_gap_with_spin_orbit_eV": 0.0, "states_at_fermi_level_with_spin_orbit_per_eV_per_atom": 0.65, "dimensions_of_bonding": 3, "is_polar": false, "nearest_neighbours_Å": {"Rh–Sb": 2.58, "Rh–Sn": 2.66, "Pd–Sb": 2.71, "Sr–Pd": 3.46}, "neighbours": {"Sr": "4 Pd at 3.46 Å, 4 Sb at 3.47 Å, 4 Rh at 3.56 Å and 4 Sn at 3.58 Å [1 more Sb at 3.98 Å]", "Rh": "1 Sb at 2.58 Å, 4 Sn at 2.66 Å and 4 Sr at 3.56 Å", "Pd": "4 Sb at 2.71 Å, 4 Pd at 3.27 Å and 4 Sr at 3.46 Å", "Sn": "4 Rh at 2.66 Å, 4 Sn at 3.27 Å and 4 Sr at 3.58 Å", "Sb": "1 Rh at 2.58 Å, 4 Pd at 2.71 Å and 4 Sr at 3.47 Å [1 more Sr at 3.98 Å]"}, "lowest_mixture_of_other_formulas": [{"formula": "SrPdSb", "space_group": "P-6m2", "share_of_atoms": 0.6, "formation_energy_eV_per_atom": -1.013, "structure_is_by_analogy": true}, {"formula": "RhSn", "space_group": "Pnma", "share_of_atoms": 0.4, "formation_energy_eV_per_atom": -0.488, "structure_is_by_analogy": true}], "energy_above_that_mixture_meV_per_atom": 19}, "notes_on_the_results": {"notes": ["The formation energy is relative to fcc Sr (ferromagnetic in r²SCAN, unlike the real metal; the moments lower that metal by about 8 meV per Sr atom), fcc Rh, fcc Pd (ferromagnetic in r²SCAN, unlike the real metal; the moments lower that metal by about 10 meV per Pd atom), grey Sn and rhombohedral Sb.", "The RhSn in the mixture lies 27 meV per atom below a measured form, which is in space group P2_13 (COD 1538742).", "No lower state came from starting with parallel or opposed spins."]}, "run_times": {"relaxation_and_ground_state": ["The learned potential PET-MAD, first guess at the structure, which DFT may not use (10 atoms): 15 s on 4 vCPUs (AMD EPYC).", "r²SCAN single point, 9 runs: from 18 s (10 atoms, 75 k-points, spin-polarised) to 53 s (20 atoms, 72 k-points, spin-polarised, light settings) on 4 vCPUs (Intel Xeon), summing to 5.0 min.", "r²SCAN single point, 2 runs (20 atoms, 72 k-points, spin-polarised, light settings): 15 to 29 s each on 16 vCPUs.", "r²SCAN relaxation, 2 runs (10 atoms): 9 s (192 k-points, 5 steps) and 11 s (384 k-points, 4 steps) on 16 vCPUs (AMD EPYC).", "r²SCAN single point with band energies (10 atoms, 196 k-points, bands at 121 k-points): 10 s on 16 vCPUs (AMD EPYC).", "r²SCAN single point with density of states (10 atoms, 147 k-points, 1,176-point k-mesh for the density of states): 13 s on 16 vCPUs (Intel Xeon).", "r²SCAN+SOC single point with density of states (10 atoms, 147 k-points, 1,176-point k-mesh for the density of states): 57 s on 16 vCPUs (Intel Xeon).", "Together these used 59 vCPU-minutes."]}}